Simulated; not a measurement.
{"formula": "Ba3Co2RuO9", "space_group": "Cm", "property": "relaxed structure and formation energy", "method": {"name": "r²SCAN+U (U = 2.3 eV on Co)", "program": "dft", "known_error": "On oxides and halides with a U in our tests, it missed measured formation enthalpies by 0.03 eV per atom and volumes by 1% on average. Its competing phases and elements may have used one too. Put on one zero, their energies agreed within 0.13 meV per atom in nine of ten, but about one magnetic run in fifty ended in another state."}, "notes": ["A learned potential took the relaxation's first steps, and DFT finished it. No distortion of lower symmetry was looked for, except any that an order of spins or orbitals brings, so the crystal may be unstable against one.", "The hull is built from a list of measured and predicted phases of these elements, in the same method. Most of those were relaxed by a learned potential and then loosely by DFT, which in a few left the potential's cell as it was.", "The energies of the metals with a U, and of O₂, F₂ and Cl₂, each have a shift that is fitted to measured formation enthalpies.", "A label such as Ba1 counts that element's sites, in the structure's order.", "The formation energy is relative to bcc Ba, Co's fitted energy, hcp Ru and O₂'s fitted energy.", "Our list of phases has no other structure of this formula, so none was compared.", "Its gap is called direct or indirect in the zone of the magnetic cell, which is twice as large as the crystal's primitive cell and folds its bands.", "The calculation leaves out spin–orbit coupling, which is strong on Ru, and can change or remove the moments, and with them the order and any gap.", "r²SCAN+U can choose the wrong magnetic order, or give one to a crystal that really has none.", "With a U, an order of the d orbitals can distort a crystal far more than it really does."], "caution": "Some of these results are doubtful; see the notes after them.", "structure": {"cell": {"a": 9.864, "b": 5.681, "c": 7.787, "beta": 114.71}, "sites": [["Ba", "2a", 0, 0, 0], ["Ba", "2a", 0.2104, 0, 0.6295], ["Ba", "2a", 0.4349, 0, 0.2996], ["Co", "2a", 0.7212, 0, 0.1603], ["Co", "2a", 0.8366, 0, 0.5038], ["Ru", "2a", 0.5985, 0, 0.7969], ["O", "2a", 0.5134, 0, 0.9864], ["O", "2a", 0.7202, 0, 0.6573], ["O", "2a", 0.9253, 0, 0.3304], ["O", "4b", 0.2055, 0.2819, 0.3276], ["O", "4b", 0.2375, 0.279, 0.9891], ["O", "4b", 0.4702, 0.2518, 0.6581]], "relaxed_in": "r²SCAN+U (U = 2.3 eV on Co)", "before_relaxation": {"source": "a guess, made by putting other elements into another crystal's structure, and relaxing or resizing it with learned potentials", "space_group": "R3m", "cell": {"a": 5.668, "c": 20.931}, "sites": [["Ba", "3a", 0, 0, 0], ["Ba", "3a", 0, 0, 0.2108], ["Ba", "3a", 0, 0, 0.4325], ["Co", "3a", 0, 0, 0.7186], ["Co", "3a", 0, 0, 0.8341], ["Ru", "3a", 0, 0, 0.5992], ["O", "9b", 0.1458, 0.8542, 0.776], ["O", "9b", 0.1685, 0.8315, 0.5508], ["O", "9b", 0.1827, 0.8173, 0.3275]]}}, "values": {"formation_energy_eV_per_atom": -2.064, "energy_above_hull_meV_per_atom": 10, "band_gap_eV": 1.23, "gap_is_direct": false, "least_direct_gap_eV": 1.25, "density_g_per_cm3": 6.49, "volume_Å3_per_atom": 13.21, "magnetic_order": "antiferromagnetic", "kind_of_order_is_decided_in_this_method": true, "net_moment_μB_per_formula_unit": 0.0, "dimensions_of_bonding": 3, "is_polar": true, "nearest_neighbours_Å": {"Co–O": 1.85, "Ru–O": 1.92, "Ba–O": 2.8}, "neighbours": {"Ba1, Ba2 and Ba3": "12 O at 2.80 to 3.13 Å", "Co1": "6 O (2 at 1.85, 3 at 1.89 and 1 at 1.93 Å) [CoO₆ octahedron, angles 83 to 97°]", "Co2": "6 O at 1.89 to 1.97 Å [CoO₆ octahedron, angles 81 to 93°]", "Ru": "6 O at 1.92 to 1.99 Å [RuO₆ octahedron, angles 78 to 97°]", "O1, O2, O5 and O6": "1 Co at 1.89 to 1.97 Å, 1 Ru at 1.92 to 1.99 Å (Co–O–Ru 82 to 177°) and 4 Ba at 2.85 to 3.13 Å", "O3 and O4": "2 Co at 1.85 to 1.90 Å (80 to 81° apart) and 4 Ba at 2.80 to 2.98 Å"}, "shortest_distances_of_other_pairs_Å": {"Co–Co": 2.43, "Co–Ru": 2.57, "Ba–Co": 3.4, "Ba–Ru": 3.49, "Ba–Ba": 3.9}, "lowest_mixture_of_other_formulas": [{"formula": "Ba2CoRuO6", "space_group": "C2/m", "share_of_atoms": 0.667, "formation_energy_eV_per_atom": -2.132, "structure_is_from": "our own calculations"}, {"formula": "BaCoO3", "space_group": "P6_3/mmc", "share_of_atoms": 0.333, "formation_energy_eV_per_atom": -1.956, "structure_is_from": "the Materials Project"}], "energy_above_that_mixture_meV_per_atom": 10}, "notes_on_the_results": {"notes": ["The crystal's structure is within 0.1 Å of space group R3m.", "The crystal's relaxation began in space group R3m with 15 atoms in the primitive cell, and didn't keep that symmetry.", "Through its 12 O, Ba1 shares faces with 7 Ba, 4 Co and 3 Ru, and corners with 9 Ba and 3 Co. Through its 12 O, Ba2 shares faces with 8 Ba, 3 Co and 3 Ru, and corners with 6 Ba and 6 Co. Through its 12 O, Ba3 shares faces with 7 Ba, 6 Co and 1 Ru, and corners with 9 Ba and 3 Ru. Through its 6 O, Co1 shares faces with 6 Ba, 1 Co and 1 Ru, and corners with 6 Ba. Through its 6 O, Co2 shares faces with 7 Ba and 1 Co, and corners with 3 Ba and 3 Ru. Through its 6 O, Ru shares faces with 7 Ba and 1 Co, and corners with 3 Ba and 3 Co.", "Against the structure on which the magnetic orders were first compared, the lowest one's relaxation shifts atoms by up to 0.06 Å.", "Occupations of the d shells' natural orbitals, out of 1 for each spin, with U = 2.3 eV on Co: Co1, majority 1.00, 0.99 × 2, 0.53 × 2 and minority 1.00, 0.99, 0.46, 0.40, 0.25; Co2, 0.99 × 2, 0.98, 0.34, 0.32 in both spins.", "The electrons with a U may settle in several states, and this is the lowest that a search found in this cell. The orbitals with a U have less symmetry than the starting structure, and the atoms were free to follow.", "The crystal has moments on Ru, which has no U, and in our tests on such compounds the gap in r²SCAN+U was typically a third of HSE06's."]}, "run_times": {"relaxation_and_ground_state": ["The learned potential PET-OMat, first guess at the structure, which DFT may not use (15 atoms): 14 s on 4 vCPUs (AMD EPYC).", "r²SCAN+U single point, 14 runs (15 atoms): from 13 s (48 k-points, light settings) to 87 s (48 k-points, spin-polarised) on 4 vCPUs, summing to 11 min.", "r²SCAN+U single point, 19 runs (spin-polarised): from 17 s (30 atoms, 18 k-points, light settings) to 77 s (30 atoms, 120 k-points) on 16 vCPUs (AMD EPYC), summing to 15 min.", "r²SCAN+U search for the lowest filling of the orbitals, 4 runs (spin-polarised, light settings): from 4.0 min (30 atoms, 8 k-points) to 6.9 min (15 atoms, 16 k-points) on 4 vCPUs (AMD EPYC), summing to 23 min.", "r²SCAN+U relaxation, 14 runs: from 20 s (15 atoms, 48 k-points, 8 steps) to 2.6 min (30 atoms, 120 k-points, spin-polarised, 2 steps) on 16 vCPUs, summing to 14 min.", "r²SCAN+U single point (15 atoms, 48 k-points, spin-polarised): 5.0 min on 4 vCPUs (AMD EPYC).", "r²SCAN+U single point with band energies, 2 runs (30 atoms, 120 k-points, spin-polarised): 2.1 min (bands at 75 k-points) and 2.5 min (bands at 131 k-points) on 16 vCPUs (AMD EPYC).", "Together these used 11 vCPU-hours."]}}